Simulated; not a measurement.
{"step": "Ti(N(CH3)2)2Cl2* + H* → Ti(N(CH3)2)Cl2* + HN(CH3)2*", "face": "γ-TiAl(110)", "about": "Part of a network of reactions for the thermal atomic layer deposition of TiAl on itself. The slab was cut from the crystal at rev-vdW-DF2's lattice (a = 2.808, c = 4.064 Å), and is 8.4 Å thick, with its lowest 57% of atoms held and Al outermost. Its indices are those of the usual four-atom cell, whose a is √2 times that one. In rev-vdW-DF2 it had the lowest surface energy, by only 1 to 3%, of 8 endings of 5 low-index faces that aren't polar, each in its smallest cell, at chemical potentials midway between those of the film's equilibria with its two neighbouring solids. In rev-vdW-DF2's tests of this slab with Cl, CO and an adatom, a finer k-mesh than the energies' moved an energy of adsorption by up to 0.02 eV (1.3%), a wider cell (where the site was the same) by 0.02 eV (1.4%), and more held layers by 0.09 eV (6.0%), where the percentages are of those energies' mean size. The film is taken to be this form of the crystal, though it may grow in another, or be amorphous. The clean slab has no moment in rev-vdW-DF2, but r²SCAN+rVV10 has a magnetic state that is 5 meV an atom lower, which isn't used.", "method": "Plane-wave PAW DFT in our DFT code. rev-vdW-DF2 made the structures and vibrations, from starts that learned potentials proposed, and r²SCAN+rVV10, optB88-vdW and RPBE are single points on those structures. optB88-vdW is close kin to rev-vdW-DF2, so their agreement shows little, and RPBE has no dispersion, so it binds large fragments too weakly. A star marks what is adsorbed. Each fragment is alone in its cell on a clean face, where a film that grows is crowded and rough. Energies are electronic, with no zero-point energy unless they say so. The slab is Al48Ti36, with its lowest 48 atoms held, in a cell of 1.37 nm² by 25 Å, with a dipole correction. Its k-mesh is 2×2 shifted for structures and 3×3 for energies, which are extrapolated from a Gaussian smearing of 0.2 eV. Each energy had a search for lower electronic states. rev-vdW-DF2's also tested for a magnet, and the other methods have spin only where it found one. Wavenumbers are with the slab held still, so by the reduced mass the stretch of a bond to one of its atoms is too low, by up to about half where that atom is much the lighter. Reactants and products are each at their lowest found, and apart, from runs that aren't among those timed here. For a metal complex that any cycle doses, a whole silane, H2, O2, O3 and N2O, that is only among the forms in which it lands from the gas. Atoms count as bonded within 1.22 times the sum of their covalent radii plus 0.1 Å, and hollows of different stacking aren't told apart.", "search": "The learned potential PET-MAD began 18 scans and 40 guesses with the bonds half made, and refined the lowest, which it also tried at 24 other places. Another learned potential climbed from 32 copies of the lowest tops. DFT tried 4 of the lowest paths, and a lower one may exist. Moves between sites and conformers are taken to be faster than the step. One calculator jumped between all these structures, which is the likely cause of any warning on its trajectory's energy.", "known_errors": ["Against 15 barriers of small molecules on Ru, Rh, Ir and NiAl, derived from measurements (three are those of functionals that match molecular beams, one of them RPBE), the mean absolute error was 0.41 eV (46% of the mean size) in rev-vdW-DF2, 0.50 (55%) in r²SCAN+rVV10, 0.35 (39%) in optB88-vdW and 0.16 (18%) in RPBE. On average rev-vdW-DF2 put the 7 from the gas 0.56 eV (77%) too low, the 5 splittings on the surface 0.29 eV (31%) too low and the 3 recombinations 0.28 eV (22%) too high. In rev-vdW-DF2, 29 differences between them of over 0.2 eV (0.87 on average) were 58% off, and 86% had the right sign. So rev-vdW-DF2 missed our pass mark (0.2 eV and 25%, with differences under 50% off and 85% right in sign). RPBE met it. Trends between faces are barely tested. No measured case had a halogen, a precursor or a large ligand, or was on Mo or a silicide.", "In all 26 whole reactions that were checked against tabulated enthalpies (of metal halides, carbonyls and RuO₄), all four methods put the way from the gaseous precursor to the film too far uphill, by a mean 1.6 to 1.9 eV a molecule (47% to 57% of the mean size). Their spread doesn't show this error, and how it's shared among the steps is unknown.", "A random 162 steps were searched again on PET-MAD alone, about three times as hard and from another seed. In rev-vdW-DF2 its top was over 0.1 eV lower (about 14% of a typical barrier) in 24, and that much higher in 11. Only 10 of the lower ones were converged saddles that lead to the products, and those were at most 0.5 eV lower.", "As a test of the program alone, VASP made r²SCAN+rVV10 single points on the same structures for 1099 steps of smaller fragments without spin. Its barriers differed from our DFT code's by a mean 0.004 eV (0.6% of their mean size), and by at most 0.03."], "outcome": "The top is a saddle that was converged on DFT's forces, with a negative curvature along its mode. DFT relaxations from its two sides gave the structures before and after it. Those could stop at 0.05 eV/Å, so either may be a shelf and no true minimum.", "top_above_the_reactants_eV": {"rev-vdW-DF2": 1.6, "r²SCAN+rVV10": 1.72, "optB88-vdW": 1.65, "RPBE": 1.45, "range": "0.27 eV, 17% of their mean size (0.12 eV without RPBE)"}, "reaction_energy_eV": {"rev-vdW-DF2": 0.42, "r²SCAN+rVV10": 0.42, "optB88-vdW": 0.47, "RPBE": -0.12, "range": "0.59 eV, 165% of their mean size (0.05 eV without RPBE)", "signs": "differ, but only by RPBE's"}, "rates": {"about": "By transition-state theory, at kT/h over the highest in free energy of the top and the two sides, with no tunnelling, diffusion or count of equivalent paths. Where two fragments meet, a constant is per site, and is to be multiplied by both coverages. The adsorbate's atoms vibrate harmonically on a rigid slab, with imaginary modes and those under 50 cm⁻¹ raised to that, which understates the entropy of what is loosely bound.", "°C": [200, 300, 400], "forward": {"rev-vdW-DF2_zero_point_change_to_the_top_eV": -0.13, "rev-vdW-DF2_prefactor_over_the_top_at_300_°C_per_s": "3.7e+14", "log10_rate_constant_per_s": {"rev-vdW-DF2": [-1.3, 1.6, 3.7], "r²SCAN+rVV10": [-2.6, 0.6, 2.7], "optB88-vdW": [-1.7, 1.2, 3.3], "RPBE": [0.4, 3.0, 4.8], "range": [3.0, 2.4, 2.1], "range_without_RPBE": [1.3, 1.0, 1.0]}}, "backward": {"rev-vdW-DF2_zero_point_change_to_the_top_eV": -0.25, "rev-vdW-DF2_prefactor_over_the_top_at_300_°C_per_s": "1.9e+12", "log10_rate_constant_per_s": {"rev-vdW-DF2": [2.3, 4.1, 5.4], "r²SCAN+rVV10": [1.0, 3.0, 4.5], "optB88-vdW": [2.3, 4.1, 5.4], "RPBE": [-1.9, 0.7, 2.5], "range": [4.2, 3.4, 2.9], "range_without_RPBE": [1.3, 1.1, 0.9]}}}, "in_rev-vdW-DF2": {"apart": {"Ti(N(CH3)2)2Cl2*": "Ti to 4 Al and 1 Ti; N to 1 Al (×2); Cl to 1 Al (×2)", "H*": "H to 1 Al and 2 Ti", "Ti(N(CH3)2)Cl2*": "Ti to 4 Al and 1 Ti; N to 1 Al; Cl to 1 Al", "HN(CH3)2*": "N to 1 Al"}, "along_the_path": {"before": {"eV_against_the_top_on_the_structures_mesh": -1.7, "parting_Ti1–N6_Å": 2.3, "forming_N6–H22_Å": 2.95, "bonded": "Ti to 4 Al and 1 Ti; N to 1 Al (×2); Cl to 1 Al (×2); H to 1 Al and 2 Ti"}, "top": {"eV_against_the_top_on_the_structures_mesh": 0.0, "parting_Ti1–N6_Å": 3.79, "forming_N6–H22_Å": 1.5, "bonded": "Ti to 4 Al and 1 Ti; N to 1 Al (×2); Cl to 1 Al"}, "after": {"eV_against_the_top_on_the_structures_mesh": -0.88, "parting_Ti1–N6_Å": 3.95, "forming_N6–H22_Å": 1.04, "bonded": "Ti to 4 Al and 1 Ti; N to 1 Al (×2); Cl to 1 Al"}}, "at_the_top": {"bonds_to_the_slab_Å": {"Ti1–Al(s)": [2.77, 2.97, 3.0, 3.04], "Ti1–Ti(s)": [2.78], "N6–Al(s)": [1.97], "N15–Al(s)": [1.99], "Cl21–Al(s)": [2.53]}, "own_bonds_Å": {"C2–N6": 1.46, "N6–C7": 1.46, "Ti1–N15": 2.11, "C11–N15": 1.48, "N15–C16": 1.48, "Ti1–Cl20": 2.26, "Ti1–Cl21": 2.35}, "bader_charge_e": -1.63, "bader_charges_e": {"Ti1": 1.29, "C2": 0.31, "N6": -1.23, "C7": 0.32, "C11": 0.29, "N15": -1.35, "C16": 0.3, "Cl20": -0.63, "Cl21": -0.73}, "work_function_eV": {"clean": 4.29, "with_it": 3.98}, "d_band_centre_of_the_bonded_atoms_when_clean_eV": 1.13, "largest_move_of_a_slab_atom_Å": 0.23, "wavenumbers_cm-1": "1280i 47 66 68 82 96 107 109 118 136 140 165 171 183 185 235 242 252 253 266 282 303 313 345 381 401 484 488 778 886 894 974 1014 1021 1068 1070 1085 1119 1119 1129 1200 1201 1375 1383 1390 1402 1409 1416 1419 1427 1429 1437 1441 1446 2858 2873 2884 2890 2931 2942 2944 2950 2953 2998 2999 3007", "structure_Å": "Ti1 0.00 0.00 1.60; C2 4.02 -0.78 2.57; H3 5.03 -1.15 2.87; H4 4.15 0.11 1.95; H5 3.47 -0.51 3.48; N6 3.31 -1.82 1.83; C7 3.22 -3.01 2.67; H8 4.22 -3.41 2.90; H9 2.70 -2.77 3.62; H10 2.64 -3.81 2.18; C11 -1.48 2.39 2.83; H12 -2.42 2.97 2.89; H13 -1.12 2.20 3.85; H14 -0.72 2.99 2.30; N15 -1.72 1.11 2.12; C16 -2.77 0.38 2.85; H17 -3.68 0.99 2.92; H18 -3.03 -0.56 2.34; H19 -2.43 0.13 3.88; Cl20 -0.18 -1.86 2.88; Cl21 1.63 1.42 2.53; H22 4.23 -1.92 0.64; Ti(s) 0.19 -0.17 -1.17; Al(s) -1.93 -1.60 -0.04; Al(s) 2.19 -1.59 0.23; Al(s) -2.02 1.24 0.15; Al(s) 2.21 1.26 0.08"}}, "run_times": ["a search for a fragment's poses with the learned potential PET-MAD (105 atoms): 1,780 s on 16 vCPUs (AMD EPYC).", "a search for a step's saddles with the learned potential PET-MAD (106 atoms): 2,635 s on 16 vCPUs (AMD EPYC).", "rev-vdW-DF2 search for a saddle and its ends in our DFT code, with the learned potential PET-MAD choosing the steps, 2 runs (106 atoms): 439 to 853 s each on 16 vCPUs (AMD EPYC).", "rev-vdW-DF2 relaxation of a slab in our DFT code (84 atoms): 24 s on 16 vCPUs (AMD EPYC).", "rev-vdW-DF2 single point on a slab in our DFT code, with a search for lower electronic states, 3 runs (84 to 106 atoms): 22 to 347 s each on 16 vCPUs (AMD EPYC).", "r²SCAN+rVV10 single point on a slab in our DFT code, with a search for lower electronic states, 2 runs (84 to 106 atoms): 85 to 174 s each on 16 vCPUs (AMD EPYC).", "optB88-vdW single point on a slab in our DFT code, with a search for lower electronic states, 2 runs (84 to 106 atoms): 35 to 63 s each on 16 vCPUs (AMD EPYC, Intel Xeon).", "RPBE single point on a slab in our DFT code, with a search for lower electronic states, 2 runs (84 to 106 atoms): 26 to 45 s each on 16 vCPUs (AMD EPYC).", "searches for saddles and their ends with a learned potential, and not DFT (106 atoms): 8 s on one shared H100.", "rev-vdW-DF2 force constants of an adsorbate by finite differences in our DFT code, 4 runs (106 atoms): 385 to 2,161 s each on 16 vCPUs (AMD EPYC, Intel Xeon)."]}